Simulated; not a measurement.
{"formula": "Sr2Zn3In6", "space_group": "P-62m", "property": "relaxed structure and formation energy", "method": {"name": "r²SCAN", "program": "dft", "known_error": "On alloys and other crystals with few anions or none in our tests, it missed measured formation enthalpies by 0.05 eV per atom and volumes by 1.5% on average. Its competing phases and elements may have used any of our builds. Put on one zero, their energies agreed within 0.13 meV per atom in nine of ten, but about one magnetic run in fifty ended in another state."}, "notes": ["A learned potential took the relaxation's first steps, and DFT finished it. No distortion of lower symmetry was looked for, except any that an order of spins or orbitals brings, so the crystal may be unstable against one.", "The hull is built from a list of measured and predicted phases of these elements, in the same method. Most of those were relaxed by a learned potential and then loosely by DFT, which in a few left the potential's cell as it was.", "The states at the Fermi level are averaged over about 0.1 eV.", "A label such as In1 counts that element's sites, in the structure's order.", "The formation energy is relative to fcc Sr (ferromagnetic in r²SCAN, unlike the real metal; the moments lower that metal by about 8 meV per Sr atom), hcp Zn and tetragonal In.", "Our list of phases has no other structure of this formula, so none was compared."], "structure": {"cell": {"a": 8.361, "c": 4.6}, "sites": [["Sr", "2c", "1/3", "2/3", 0], ["Zn", "3g", 0.3664, 0, 0.5], ["In", "3f", 0.2027, 0, 0], ["In", "3g", 0.6874, 0, 0.5]], "relaxed_in": "r²SCAN", "before_relaxation": {"source": "a calculated one from the Alexandria database", "space_group": "P-62m", "cell": {"a": 8.448, "c": 4.661}, "sites": [["Sr", "2c", "1/3", "2/3", 0], ["Zn", "3g", 0.3696, 0, 0.5], ["In", "3f", 0.2038, 0, 0], ["In", "3g", 0.6904, 0, 0.5]]}}, "values": {"formation_energy_eV_per_atom": -0.354, "energy_above_hull_meV_per_atom": 37, "cohesive_energy_eV_per_atom": 2.39, "band_gap_eV": 0.0, "states_at_fermi_level_per_eV_per_atom": 0.29, "unenhanced_sommerfeld_coefficient_mJ_per_K2_per_mol_of_atoms": 0.67, "density_g_per_cm3": 6.32, "volume_Å3_per_atom": 25.32, "magnetic_order": "none", "dimensions_of_bonding": 3, "is_polar": false, "nearest_neighbours_Å": {"Zn–In": 2.68, "Sr–In": 3.46}, "neighbours": {"Sr": "9 In (3 at 3.46 and 6 at 3.68 Å) and 6 Zn at 3.52 Å", "Zn": "5 In (3 at 2.68 and 2 at 2.87 Å) and 4 Sr at 3.52 Å", "In1": "2 Zn at 2.68 Å, 6 In (2 at 2.94 and 4 at 3.25 Å) and 2 Sr at 3.46 Å", "In2": "3 Zn (1 at 2.68 and 2 at 2.87 Å), 4 In at 3.25 Å and 4 Sr at 3.68 Å"}, "lowest_mixture_of_other_formulas": [{"formula": "SrZnIn3", "space_group": "I4mm", "share_of_atoms": 0.825, "formation_energy_eV_per_atom": -0.421, "structure_is_from": "the Materials Project"}, {"formula": "Sr4Zn51", "space_group": "R-3", "share_of_atoms": 0.116, "formation_energy_eV_per_atom": -0.219, "structure_is_from": "the Materials Project"}, {"formula": "SrIn6", "space_group": "P4/nbm", "share_of_atoms": 0.059, "formation_energy_eV_per_atom": -0.297, "structure_is_from": "Alexandria"}], "energy_above_that_mixture_meV_per_atom": 37}, "notes_on_the_results": {"notes": ["No moments survive from a start with parallel spins.", "Its electrons could fill whole bands, but these overlap the next by at least 1.91 eV."]}, "run_times": {"relaxation_and_ground_state": ["The learned potential PET-MAD, first guess at the structure, which DFT may not use (11 atoms): 14 s on 4 vCPUs (AMD EPYC).", "r²SCAN single point, 4 runs (11 atoms): from 12 s (200 k-points, light settings) to 24 s (200 k-points, spin-polarised, light settings) on 4 vCPUs (AMD EPYC), summing to 74 s.", "r²SCAN relaxation (11 atoms, 200 k-points, 5 steps): 12 s on 16 vCPUs (AMD EPYC).", "r²SCAN single point with band energies (11 atoms, 225 k-points, bands at 88 k-points): 13 s on 16 vCPUs (AMD EPYC).", "Together these used 13 vCPU-minutes."]}}